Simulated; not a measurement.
{"formula": "Fr2AmO2F4", "space_group": "C2/m", "property": "band gap", "method": {"name": "HSE06, without phonons or spin–orbit coupling", "program": "our DFT code", "known_error": "We have no test on such magnets, and in our tests on four magnetic dioxides of actinides HSE06 missed the measured gap by 0.3 eV on average."}, "notes": ["The least direct gap is taken within one spin.", "With americium this gap may depend on the code: in our one test, of its diiodide, VASP's was 0.4 eV narrower than our DFT code's.", "Spin–orbit coupling, which is left out, splits a partly filled f shell, and may change this gap markedly.", "Coordinates of k are in the reciprocal axes of the conventional cell.", "The remaining notes are on the crystal's structure and ground state.", "Nearly all the compounds of Am and Fr from which the hull is built are copies of like elements' compounds, so a missing competing phase is likelier than usual.", "A partly filled 5f shell has several states in r²SCAN, and a calculation can end in one that is up to 0.1 eV per atom above the lowest, with another gap and another ranking of the magnetic orders. In our tests against measurement, r²SCAN bound trivalent americium too weakly, by about 0.8 eV for each Am atom, and tetravalent by 0.4. So it can make americium divalent where it really isn't.", "The ground state's moments on americium are the spins alone, without the orbital moments that spin–orbit coupling brings. In trivalent americium, the usual kind, the orbital moment cancels the spin, so americium may really have no moment.", "r²SCAN puts the filled 5f levels of americium too high and the empty ones too low, so the real gap may be much wider than r²SCAN's, as it was by 1.5 to 2 eV in our tests of three dioxides.", "r²SCAN can choose the wrong magnetic order, or give one to a crystal that really has none."], "caution": "The crystal's structure or ground state is in some doubt; see the notes after the results.", "values": {"band_gap_eV": 3.72, "gap_type": "indirect, but nearly direct", "valence_top_at": "zone-boundary point k = (1, 0, −0.5)", "conduction_bottom_at": "zone-boundary point k = (0, 0, 0.5)", "least_direct_gap_eV": 3.74, "least_direct_gap_at": "zone-boundary point k = (1, 0, −0.5)", "band_gap_with_spin_orbit_eV": null}, "structure": {"cell": {"a": 11.177, "b": 6.861, "c": 5, "beta": 90.37}, "sites": [["Fr", "4i", 0.3411, 0, 0.7019], ["Am", "2a", 0, 0, 0], ["O", "4i", 0.1189, 0, 0.2314], ["F", "8j", 0.089, 0.2429, 0.7911]], "relaxed_in": "r²SCAN", "starting_structure": "a guess, made by putting other elements into another crystal's structure, with its cell estimated from like compounds, by learned potentials and a fit to DFT's volumes"}, "ground_state": {"method": "r²SCAN", "program": "our DFT code", "energy_above_hull_meV_per_atom": 0, "band_gap_eV": 1.78, "band_gap_with_spin_orbit_eV": 1.61, "magnetic_order": "ferromagnetic", "kind_of_order_is_decided_in_this_method": false}, "notes_on_the_results": {"notes": ["Both edges belong to the majority spin.", "HSE06 with spin–orbit coupling isn't set up here for magnets. The change that the coupling makes in r²SCAN would leave a gap of 3.55 eV, but what it does to this partly filled shell there needn't hold in HSE06.", "The remaining notes are on the crystal's structure and ground state.", "The magnetic order is undecided, since the lowest states are too close to rank with confidence."]}, "run_times": {"this_property": ["Our DFT code, HSE06 single point with band energies, 2 runs (9 atoms, 45 k-points, bands at 5 k-points, spin-polarised): 5.9 to 7.0 min each on 16 vCPUs (Intel Xeon).", "Our DFT code, PBEsol+U single point, 2 runs (9 atoms, 18 k-points, spin-polarised): 12 to 14 s each on 4 vCPUs (Intel Xeon).", "Our DFT code, PBEsol+U search for the lowest filling of the orbitals (9 atoms, 18 k-points, spin-polarised, light settings): 48 s on 4 vCPUs (Intel Xeon).", "Together these used 3.5 vCPU-hours."]}}